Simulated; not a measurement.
{"formula": "YVN2", "space_group": "P6_3/mmc", "property": "band gap", "method": {"name": "HSE06, without phonons or spin–orbit coupling", "program": "dft", "known_error": "In our tests on 44 magnetic insulators of 3d metals, HSE06 missed the measured gap, mostly an edge of absorption, by 0.7 eV on average, and was usually too wide."}, "notes": ["Whether the gap is direct is judged in the zone of the magnetic cell, which is 4 times as large as the crystal's primitive cell and folds its bands.", "HSE06 can open a false gap in a magnetic chalcogenide, pnictide or intermetallic compound of V, Cr, Fe, Co or Ni that is really a metal, or make a real gap far too wide: in one of our tests three times the measured one.", "The remaining notes are on the crystal's structure and ground state.", "A non-collinear magnetic order, of which none was calculated, may be lower.", "r²SCAN can choose the wrong magnetic order, or give one to a crystal that really has none."], "caution": "The crystal's structure or ground state is in some doubt; see the notes after the results.", "values": {"band_gap_eV": 0.87, "gap_type": "direct", "least_direct_gap_eV": 0.87, "sizes_of_the_largest_moments_within_atomic_spheres_μB": {"V": 1.25}}, "structure": {"cell": {"a": 3.114, "c": 10.699}, "sites": [["Y", "2a", 0, 0, 0], ["V", "2c", "1/3", "2/3", 0.25], ["N", "4f", "1/3", "2/3", 0.6378]], "relaxed_in": "r²SCAN", "starting_structure": "a guess, made by putting other elements into a structure that a learned potential had relaxed, and scaling its cell"}, "ground_state": {"method": "r²SCAN", "program": "dft", "energy_above_hull_meV_per_atom": 282, "band_gap_eV": 0.25, "magnetic_order": "antiferromagnetic"}, "notes_on_the_results": {"notes": ["The remaining notes are on the crystal's structure and ground state.", "Calculated moments can open a gap as narrow as this crystal's in one that is really a metal, as r²SCAN's do in TaSe₂, though a real gap may also be wider."]}, "run_times": {"this_property": ["HSE06 single point with band energies, 4 runs (32 atoms, 24 k-points, spin-polarised): from 1.8 min (bands at 4 k-points) to 2.6 min (bands at 6 k-points) on 16 vCPUs (AMD EPYC), summing to 8.7 min.", "PBEsol+U single point, 2 runs (32 atoms, 8 k-points, spin-polarised): 14 to 15 s each on 4 vCPUs (AMD EPYC).", "PBEsol+U search for the lowest filling of the orbitals (32 atoms, 8 k-points, spin-polarised, light settings): 95 s on 4 vCPUs (AMD EPYC).", "HSE06 single point (32 atoms, 24 k-points, spin-polarised): 66 s on 16 vCPUs (AMD EPYC).", "Together these used 2.7 vCPU-hours."]}}